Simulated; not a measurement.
{"material": "amorphous Ta₀.₇Lu₀.₃O₂.₂ on 4H-SiC", "family": "amorphous insulators on GaN and silicon carbide", "design": {"channel": "4H-SiC", "host": "Ta", "guest": "Lu", "share": 0.3, "nitrogen": 0}, "what": "one periodic stack of amorphous Ta₀.₇Lu₀.₃O₂.₂ and 4H-SiC(0001), with two interfaces", "formula": "Lu9Ta21C120H24O78Si120", "method": "Quenched from the melt with the learned potential PET-MAD, and partly relaxed in r²SCAN with the channel's inner planes held. The barriers use this stack's line-up, HSE06 edges for the channel, and dielectric-dependent PBE0 edges for the vibrating glass. The channel is two mirrored halves, whose backs are capped with hydrogen and face each other across a gap.", "check_against_measurements": {"summary": "Barriers for holes were compared with 18 photoemission values from three groups, mostly of simple oxides on GaN. A change of insulator within one group's values was 0.63 eV off, against 1.03 eV for predicting no change, but among the metal oxides alone it was hardly better than predicting no change. Barriers for electrons failed the same check (1.6 eV off, no better than no change), and oxynitrides, the interface's own dipole and the other properties are unchecked.", "properties": {"barrier for holes": {"bar": "missed, with an error in a change of 0.63 eV, where 0.5 was allowed and predicting no change gives 1.03", "least_change_taken_as_resolved": "0.65 eV"}}, "failed": {"barrier for electrons": "an error in a change of 1.63 eV, against a bar of 0.50 and 1.60 for predicting no change"}}, "known_limit": "Against 12 measured cases on GaN and SiC, ten of this method's conduction edges were within about 0.8 eV, as often high as low. MgO's was about 3 eV too low, and that of an oxide of Al and Ti 1.5 eV too high. So a change in the barrier for electrons between insulators was no better than predicting none.", "caveats": ["By our own rule, a cell is partly crystallised if its cations' strongest Bragg peak is over half a perfect crystal's. Glassy ones have 0.15 to 0.4 of it, and some lie between.", "The hybrid's gaps of these glasses can miss those of real films by about 2 eV either way. Silica's is 9.9 eV against a measured 8.9 (Afanas'ev and Stesmans, 2000), and MgO's barriers on GaN are 2.3 eV for holes and 0.1 for electrons, against a measured 1.2 and 2.8 (Supardan and colleagues, 2019)."], "quench_ps": 13.8, "partly_crystallised": false, "strongest_bragg_peak_of_the_cations": 0.282, "barriers_ev": {"electrons": -0.303, "holes": 2.825}, "r2scan_gap_at_one_k_point_ev": 1.916, "largest_force_left_ev_angstrom": 0.068, "structure_from_learned_potential": {"lattice_angstrom": [[9.228, 5.328, 0.0], [-9.228, 5.328, 0.0], [0.0, 0.0, 44.716]], "sites_fractional": [["Si", 0.0039, 0.5059, 0.613], ["Si", 0.1681, 0.8359, 0.6134], ["Si", 0.0039, 0.0045, 0.6104], ["Si", 0.169, 0.3411, 0.6144], ["Si", 0.3376, 0.6756, 0.6152], ["Si", 0.3331, 0.1679, 0.6142], ["Si", 0.5042, 0.506, 0.6149], ["Si", 0.672, 0.84, 0.6125], ["Si", 0.5047, 0.0103, 0.6116], ["Si", 0.6702, 0.339, 0.6127], ["Si", 0.8363, 0.6727, 0.6127], ["Si", 0.8344, 0.1729, 0.6131], ["C", 0.1706, 0.671, 0.5988], ["C", 0.334, 0.0033, 0.5985], ["C", 0.1695, 0.1731, 0.5989], ["C", 0.338, 0.5068, 0.6008], ["C", 0.5049, 0.8403, 0.5994], ["C", 0.5012, 0.3377, 0.6004], ["C", 0.6682, 0.6702, 0.5993], ["C", 0.8366, 0.0063, 0.5985], ["C", 0.6705, 0.1742, 0.5978], ["C", 0.8353, 0.5058, 0.599], ["C", 0.0019, 0.8363, 0.5983], ["C", 0.0022, 0.3375, 0.5992], ["Si", 0.1677, 0.6675, 0.557], ["Si", 0.3331, 0.0003, 0.5567], ["Si", 0.1674, 0.1681, 0.5568], ["Si", 0.3342, 0.5013, 0.5576], ["Si", 0.5004, 0.8341, 0.557], ["Si", 0.4999, 0.3341, 0.5573], ["Si", 0.6663, 0.6666, 0.5568], ["Si", 0.8336, 0.0013, 0.5564], ["Si", 0.6674, 0.1681, 0.5562], ["Si", 0.8337, 0.501, 0.5568], ["Si", 0.0004, 0.8333, 0.5563], ["Si", 0.0005, 0.3339, 0.557], ["C", 0.1667, 0.5, 0.5426], ["C", 0.3333, 0.8333, 0.5426], ["C", 0.1667, 1.0, 0.5426], ["C", 0.3333, 0.3333, 0.5426], ["C", 0.5, 0.6667, 0.5426], ["C", 0.5, 0.1667, 0.5426], ["C", 0.6667, 0.5, 0.5426], ["C", 0.8333, 0.8333, 0.5426], ["C", 0.6667, 1.0, 0.5426], ["C", 0.8333, 0.3333, 0.5426], ["C", 0.0, 0.6667, 0.5426], ["C", 0.0, 0.1667, 0.5426], ["Si", 0.1667, 0.5, 0.5002], ["Si", 0.3333, 0.8333, 0.5002], ["Si", 0.1667, 1.0, 0.5002], ["Si", 0.3333, 0.3333, 0.5002], ["Si", 0.5, 0.6667, 0.5002], ["Si", 0.5, 0.1667, 0.5002], ["Si", 0.6667, 0.5, 0.5002], ["Si", 0.8333, 0.8333, 0.5002], ["Si", 0.6667, 1.0, 0.5002], ["Si", 0.8333, 0.3333, 0.5002], ["Si", 0.0, 0.6667, 0.5002], ["Si", 0.0, 0.1667, 0.5002], ["C", 0.1667, 0.6667, 0.4861], ["C", 0.3333, 0.0, 0.4861], ["C", 0.1667, 0.1667, 0.4861], ["C", 0.3333, 0.5, 0.4861], ["C", 0.5, 0.8333, 0.4861], ["C", 0.5, 0.3333, 0.4861], ["C", 0.6667, 0.6667, 0.4861], ["C", 0.8333, 0.0, 0.4861], ["C", 0.6667, 0.1667, 0.4861], ["C", 0.8333, 0.5, 0.4861], ["C", 0.0, 0.8333, 0.4861], ["C", 0.0, 0.3333, 0.4861], ["Si", 0.1667, 0.6667, 0.4439], ["Si", 0.3333, 0.0, 0.4439], ["Si", 0.1667, 0.1667, 0.4439], ["Si", 0.3333, 0.5, 0.4439], ["Si", 0.5, 0.8333, 0.4439], ["Si", 0.5, 0.3333, 0.4439], ["Si", 0.6667, 0.6667, 0.4439], ["Si", 0.8333, 0.0, 0.4439], ["Si", 0.6667, 0.1667, 0.4439], ["Si", 0.8333, 0.5, 0.4439], ["Si", 0.0, 0.8333, 0.4439], ["Si", 0.0, 0.3333, 0.4439], ["C", 1.0, 0.5, 0.43], ["C", 0.1667, 0.8333, 0.43], ["C", 0.0, 0.0, 0.43], ["C", 0.1667, 0.3333, 0.43], ["C", 0.3333, 0.6667, 0.43], ["C", 0.3333, 0.1667, 0.43], ["C", 0.5, 0.5, 0.43], ["C", 0.6667, 0.8333, 0.43], ["C", 0.5, 1.0, 0.43], ["C", 0.6667, 0.3333, 0.43], ["C", 0.8333, 0.6667, 0.43], ["C", 0.8333, 0.1667, 0.43], ["Si", 1.0, 0.5, 0.3876], ["Si", 0.1667, 0.8333, 0.3876], ["Si", 0.0, 0.0, 0.3876], ["Si", 0.1667, 0.3333, 0.3876], ["Si", 0.3333, 0.6667, 0.3876], ["Si", 0.3333, 0.1667, 0.3876], ["Si", 0.5, 0.5, 0.3876], ["Si", 0.6667, 0.8333, 0.3876], ["Si", 0.5, 1.0, 0.3876], ["Si", 0.6667, 0.3333, 0.3876], ["Si", 0.8333, 0.6667, 0.3876], ["Si", 0.8333, 0.1667, 0.3876], ["C", 0.1667, 0.6667, 0.3735], ["C", 0.3333, 0.0, 0.3735], ["C", 0.1667, 0.1667, 0.3735], ["C", 0.3333, 0.5, 0.3735], ["C", 0.5, 0.8333, 0.3735], ["C", 0.5, 0.3333, 0.3735], ["C", 0.6667, 0.6667, 0.3735], ["C", 0.8333, 0.0, 0.3735], ["C", 0.6667, 0.1667, 0.3735], ["C", 0.8333, 0.5, 0.3735], ["C", 0.0, 0.8333, 0.3735], ["C", 0.0, 0.3333, 0.3735], ["H", 0.1667, 0.6667, 0.3496], ["H", 0.3333, 0.0, 0.3496], ["H", 0.1667, 0.1667, 0.3496], ["H", 0.3333, 0.5, 0.3496], ["H", 0.5, 0.8333, 0.3496], ["H", 0.5, 0.3333, 0.3496], ["H", 0.6667, 0.6667, 0.3496], ["H", 0.8333, 0.0, 0.3496], ["H", 0.6667, 0.1667, 0.3496], ["H", 0.8333, 0.5, 0.3496], ["H", 0.0, 0.8333, 0.3496], ["H", 0.0, 0.3333, 0.3496], ["Si", 0.0014, 0.5003, 0.9983], ["Si", 0.1609, 0.8302, 0.9997], ["Si", 0.9962, 0.9961, 0.9997], ["Si", 0.1657, 0.3374, 0.0023], ["Si", 0.337, 0.6712, 0.0011], ["Si", 0.3283, 0.1679, 0.9982], ["Si", 0.4941, 0.4946, 0.0015], ["Si", 0.663, 0.8326, 0.9993], ["Si", 0.499, 0.9995, 0.9996], ["Si", 0.6623, 0.3298, 0.0011], ["Si", 0.8305, 0.6657, 0.0002], ["Si", 0.8302, 0.1679, 0.0006], ["C", 0.1667, 0.6675, 0.0137], ["C", 0.3298, 0.0003, 0.0121], ["C", 0.163, 0.1658, 0.0136], ["C", 0.3324, 0.5024, 0.0154], ["C", 0.5015, 0.8365, 0.015], ["C", 0.495, 0.3289, 0.0146], ["C", 0.6635, 0.6653, 0.0137], ["C", 0.8312, 0.9993, 0.0134], ["C", 0.6638, 0.165, 0.015], ["C", 0.8322, 0.4994, 0.0131], ["C", 0.9967, 0.8315, 0.0145], ["C", 0.9975, 0.3338, 0.0144], ["Si", 0.1665, 0.6668, 0.056], ["Si", 0.3328, 0.0004, 0.0555], ["Si", 0.1661, 0.1661, 0.0561], ["Si", 0.3333, 0.5008, 0.057], ["Si", 0.5007, 0.8343, 0.0566], ["Si", 0.4987, 0.3319, 0.0565], ["Si", 0.6663, 0.6667, 0.0561], ["Si", 0.8329, 0.9997, 0.0559], ["Si", 0.6661, 0.166, 0.0566], ["Si", 0.8334, 0.5, 0.0558], ["Si", 0.9994, 0.8329, 0.0564], ["Si", 0.9993, 0.3336, 0.0564], ["C", 0.1667, 0.5, 0.0703], ["C", 0.3333, 0.8333, 0.0703], ["C", 0.1667, 1.0, 0.0703], ["C", 0.3333, 0.3333, 0.0703], ["C", 0.5, 0.6667, 0.0703], ["C", 0.5, 0.1667, 0.0703], ["C", 0.6667, 0.5, 0.0703], ["C", 0.8333, 0.8333, 0.0703], ["C", 0.6667, 1.0, 0.0703], ["C", 0.8333, 0.3333, 0.0703], ["C", 0.0, 0.6667, 0.0703], ["C", 0.0, 0.1667, 0.0703], ["Si", 0.1667, 0.5, 0.1126], ["Si", 0.3333, 0.8333, 0.1126], ["Si", 0.1667, 1.0, 0.1126], ["Si", 0.3333, 0.3333, 0.1126], ["Si", 0.5, 0.6667, 0.1126], ["Si", 0.5, 0.1667, 0.1126], ["Si", 0.6667, 0.5, 0.1126], ["Si", 0.8333, 0.8333, 0.1126], ["Si", 0.6667, 1.0, 0.1126], ["Si", 0.8333, 0.3333, 0.1126], ["Si", 0.0, 0.6667, 0.1126], ["Si", 0.0, 0.1667, 0.1126], ["C", 0.1667, 0.6667, 0.1267], ["C", 0.3333, 0.0, 0.1267], ["C", 0.1667, 0.1667, 0.1267], ["C", 0.3333, 0.5, 0.1267], ["C", 0.5, 0.8333, 0.1267], ["C", 0.5, 0.3333, 0.1267], ["C", 0.6667, 0.6667, 0.1267], ["C", 0.8333, 0.0, 0.1267], ["C", 0.6667, 0.1667, 0.1267], ["C", 0.8333, 0.5, 0.1267], ["C", 0.0, 0.8333, 0.1267], ["C", 0.0, 0.3333, 0.1267], ["Si", 0.1667, 0.6667, 0.1689], ["Si", 0.3333, 0.0, 0.1689], ["Si", 0.1667, 0.1667, 0.1689], ["Si", 0.3333, 0.5, 0.1689], ["Si", 0.5, 0.8333, 0.1689], ["Si", 0.5, 0.3333, 0.1689], ["Si", 0.6667, 0.6667, 0.1689], ["Si", 0.8333, 0.0, 0.1689], ["Si", 0.6667, 0.1667, 0.1689], ["Si", 0.8333, 0.5, 0.1689], ["Si", 0.0, 0.8333, 0.1689], ["Si", 0.0, 0.3333, 0.1689], ["C", 1.0, 0.5, 0.1829], ["C", 0.1667, 0.8333, 0.1829], ["C", 0.0, 0.0, 0.1829], ["C", 0.1667, 0.3333, 0.1829], ["C", 0.3333, 0.6667, 0.1829], ["C", 0.3333, 0.1667, 0.1829], ["C", 0.5, 0.5, 0.1829], ["C", 0.6667, 0.8333, 0.1829], ["C", 0.5, 1.0, 0.1829], ["C", 0.6667, 0.3333, 0.1829], ["C", 0.8333, 0.6667, 0.1829], ["C", 0.8333, 0.1667, 0.1829], ["Si", 1.0, 0.5, 0.2252], ["Si", 0.1667, 0.8333, 0.2252], ["Si", 0.0, 0.0, 0.2252], ["Si", 0.1667, 0.3333, 0.2252], ["Si", 0.3333, 0.6667, 0.2252], ["Si", 0.3333, 0.1667, 0.2252], ["Si", 0.5, 0.5, 0.2252], ["Si", 0.6667, 0.8333, 0.2252], ["Si", 0.5, 1.0, 0.2252], ["Si", 0.6667, 0.3333, 0.2252], ["Si", 0.8333, 0.6667, 0.2252], ["Si", 0.8333, 0.1667, 0.2252], ["C", 0.1667, 0.6667, 0.2393], ["C", 0.3333, 0.0, 0.2393], ["C", 0.1667, 0.1667, 0.2393], ["C", 0.3333, 0.5, 0.2393], ["C", 0.5, 0.8333, 0.2393], ["C", 0.5, 0.3333, 0.2393], ["C", 0.6667, 0.6667, 0.2393], ["C", 0.8333, 0.0, 0.2393], ["C", 0.6667, 0.1667, 0.2393], ["C", 0.8333, 0.5, 0.2393], ["C", 0.0, 0.8333, 0.2393], ["C", 0.0, 0.3333, 0.2393], ["H", 0.1667, 0.6667, 0.2633], ["H", 0.3333, 0.0, 0.2633], ["H", 0.1667, 0.1667, 0.2633], ["H", 0.3333, 0.5, 0.2633], ["H", 0.5, 0.8333, 0.2633], ["H", 0.5, 0.3333, 0.2633], ["H", 0.6667, 0.6667, 0.2633], ["H", 0.8333, 0.0, 0.2633], ["H", 0.6667, 0.1667, 0.2633], ["H", 0.8333, 0.5, 0.2633], ["H", 0.0, 0.8333, 0.2633], ["H", 0.0, 0.3333, 0.2633], ["O", 0.3163, 0.2279, 0.8903], ["O", 0.9153, 0.7671, 0.704], ["Lu", 0.7743, 0.4389, 0.8781], ["Ta", 0.2148, 0.8089, 0.751], ["O", 0.38, 0.4836, 0.7834], ["Ta", 0.7205, 0.7945, 0.8738], ["O", 0.4815, 0.4766, 0.9657], ["O", 0.9103, 0.8843, 0.8576], ["O", 0.3254, 0.2014, 0.8121], ["O", 0.6739, 0.6945, 0.8369], ["O", 0.474, 0.8664, 0.748], ["Ta", 0.8498, 0.8587, 0.675], ["O", 0.648, 0.7606, 0.7588], ["O", 0.815, 0.1727, 0.6496], ["O", 0.5614, 0.7472, 0.9058], ["O", 0.6578, 0.0166, 0.9194], ["O", 0.5114, 0.0325, 0.6479], ["O", 0.0864, 0.3243, 0.7216], ["O", 0.6994, 0.844, 0.6489], ["Ta", 0.4541, 0.4146, 0.8737], ["O", 0.9311, 0.036, 0.6986], ["O", 0.5293, 0.2012, 0.9067], ["O", 0.3626, 0.6922, 0.9654], ["O", 0.1031, 0.3734, 0.8178], ["O", 0.8214, 0.1687, 0.964], ["Lu", 0.9163, 0.5702, 0.6822], ["O", 0.0006, 0.5103, 0.6487], ["Ta", 0.8793, 0.7513, 0.824], ["Ta", 0.3302, 0.0475, 0.8929], ["Ta", 0.6479, 0.0375, 0.8322], ["O", 0.0031, 0.9966, 0.6477], ["O", 0.3108, 0.1794, 0.9609], ["O", 0.3487, 0.6967, 0.6511], ["Lu", 0.0592, 0.5054, 0.9174], ["O", 0.1338, 0.8198, 0.9632], ["O", 0.7263, 0.2256, 0.8544], ["O", 0.3938, 0.4631, 0.9132], ["Ta", 0.3831, 0.1593, 0.7289], ["Ta", 0.2498, 0.3328, 0.8053], ["O", 0.6501, 0.5659, 0.8901], ["O", 0.6198, 0.0015, 0.6963], ["O", 0.1701, 0.3439, 0.6508], ["Ta", 0.996, 0.8034, 0.9335], ["O", 0.5018, 0.2763, 0.7588], ["Lu", 0.4471, 0.7128, 0.783], ["Lu", 0.6285, 0.6319, 0.9366], ["O", 0.5697, 0.3652, 0.8501], ["O", 0.6778, 0.3398, 0.6497], ["Ta", 0.6513, 0.9184, 0.7297], ["O", 0.1668, 0.8358, 0.6497], ["Ta", 0.1976, 0.5243, 0.7198], ["O", 0.078, 0.8945, 0.8128], ["O", 0.8301, 0.6748, 0.963], ["O", 0.5183, 0.1738, 0.7012], ["Ta", 0.6876, 0.2006, 0.6768], ["Ta", 0.0098, 0.1188, 0.7405], ["Ta", 0.2597, 0.2943, 0.9348], ["O", 0.1443, 0.9603, 0.9106], ["Ta", 0.5237, 0.5294, 0.6951], ["O", 0.6793, 0.7766, 0.7041], ["Lu", 0.867, 0.0417, 0.9327], ["O", 0.6582, 0.8273, 0.9623], ["O", 0.3987, 0.3389, 0.7044], ["O", 0.5326, 0.8502, 0.8183], ["O", 0.9799, 0.4426, 0.8663], ["O", 0.7957, 0.6531, 0.7852], ["O", 0.6974, 0.9534, 0.8657], ["O", 0.2911, 0.934, 0.7168], ["O", 0.9321, 0.9239, 0.7539], ["O", 0.3196, 0.1616, 0.6501], ["O", 0.1819, 0.1242, 0.7228], ["Lu", 0.1667, 0.1799, 0.6751], ["O", 0.9886, 0.9801, 0.9629], ["O", 0.2803, 0.0155, 0.7657], ["O", 0.1118, 0.2045, 0.7761], ["O", 0.8408, 0.6876, 0.6502], ["O", 0.8193, 0.333, 0.9156], ["O", 0.0786, 0.2161, 0.9173], ["O", 0.3485, 0.4387, 0.8447], ["O", 0.183, 0.3541, 0.9658], ["O", 0.8377, 0.8309, 0.914], ["O", 0.5046, 0.9985, 0.963], ["O", 0.8076, 0.081, 0.7472], ["O", 0.0215, 0.7303, 0.7519], ["Ta", 0.283, 0.9914, 0.8096], ["Ta", 0.6576, 0.1833, 0.9344], ["O", 0.281, 0.658, 0.9124], ["O", 0.3904, 0.5887, 0.7097], ["O", 0.3098, 0.9892, 0.8536], ["O", 0.2244, 0.6138, 0.7568], ["Ta", 0.4466, 0.8062, 0.9297], ["Lu", 0.5941, 0.3194, 0.8026], ["Lu", 0.3446, 0.8673, 0.6742], ["O", 0.3774, 0.9221, 0.9105], ["O", 0.6497, 0.3087, 0.9651], ["O", 0.5225, 0.5194, 0.6532], ["O", 0.5139, 0.0951, 0.8118], ["Ta", 0.8094, 0.7255, 0.7454], ["O", 0.8203, 0.3501, 0.6999], ["O", 0.8864, 0.6158, 0.8454], ["O", 0.6777, 0.5465, 0.7192], ["Ta", 0.9157, 0.3338, 0.8307], ["O", 0.8239, 0.3958, 0.8051], ["O", 0.1364, 0.644, 0.7036], ["O", 0.2759, 0.8173, 0.794], ["O", 0.8275, 0.1278, 0.8143], ["O", 0.0148, 0.5025, 0.9627], ["O", 0.9621, 0.6436, 0.9111]]}, "structure_after_r2scan": {"lattice_angstrom": [[9.228, 5.328, 0.0], [-9.228, 5.328, 0.0], [0.0, 0.0, 44.716]], "sites_fractional": [["Si", 0.0032, 0.5033, 0.6128], ["Si", 0.168, 0.8338, 0.6131], ["Si", 0.0014, 0.0012, 0.6109], ["Si", 0.167, 0.3373, 0.6144], ["Si", 0.3363, 0.6714, 0.6144], ["Si", 0.332, 0.1654, 0.6136], ["Si", 0.5023, 0.5015, 0.6141], ["Si", 0.6707, 0.8372, 0.6111], ["Si", 0.5032, 0.0067, 0.6113], ["Si", 0.6686, 0.3356, 0.6125], ["Si", 0.8349, 0.6686, 0.6117], ["Si", 0.833, 0.17, 0.6126], ["C", 0.1695, 0.6686, 0.5987], ["C", 0.3336, 0.0013, 0.5984], ["C", 0.1673, 0.1695, 0.5991], ["C", 0.3363, 0.5029, 0.6006], ["C", 0.5033, 0.8373, 0.599], ["C", 0.5004, 0.3347, 0.6001], ["C", 0.6667, 0.6667, 0.5989], ["C", 0.8362, 0.0045, 0.5982], ["C", 0.669, 0.1712, 0.5977], ["C", 0.8343, 0.5024, 0.5989], ["C", 0.0012, 0.8343, 0.5985], ["C", 0.0012, 0.3352, 0.5992], ["Si", 0.1675, 0.667, 0.5569], ["Si", 0.333, 1.0, 0.5566], ["Si", 0.1666, 0.1673, 0.5568], ["Si", 0.3338, 0.5004, 0.5575], ["Si", 0.5001, 0.8337, 0.5567], ["Si", 0.4998, 0.3334, 0.5571], ["Si", 0.666, 0.6658, 0.5565], ["Si", 0.834, 0.0014, 0.5562], ["Si", 0.6671, 0.1676, 0.5561], ["Si", 0.8334, 0.5003, 0.5566], ["Si", 0.0005, 0.8332, 0.5563], ["Si", 0.0003, 0.3335, 0.5569], ["C", 0.1667, 0.5, 0.5426], ["C", 0.3333, 0.8333, 0.5426], ["C", 0.1667, 1.0, 0.5426], ["C", 0.3333, 0.3333, 0.5426], ["C", 0.5, 0.6667, 0.5426], ["C", 0.5, 0.1667, 0.5426], ["C", 0.6667, 0.5, 0.5426], ["C", 0.8333, 0.8333, 0.5426], ["C", 0.6667, 1.0, 0.5426], ["C", 0.8333, 0.3333, 0.5426], ["C", 0.0, 0.6667, 0.5426], ["C", 0.0, 0.1667, 0.5426], ["Si", 0.1667, 0.5, 0.5002], ["Si", 0.3333, 0.8333, 0.5002], ["Si", 0.1667, 1.0, 0.5002], ["Si", 0.3333, 0.3333, 0.5002], ["Si", 0.5, 0.6667, 0.5002], ["Si", 0.5, 0.1667, 0.5002], ["Si", 0.6667, 0.5, 0.5002], ["Si", 0.8333, 0.8333, 0.5002], ["Si", 0.6667, 1.0, 0.5002], ["Si", 0.8333, 0.3333, 0.5002], ["Si", 0.0, 0.6667, 0.5002], ["Si", 0.0, 0.1667, 0.5002], ["C", 0.1667, 0.6667, 0.4861], ["C", 0.3333, 0.0, 0.4861], ["C", 0.1667, 0.1667, 0.4861], ["C", 0.3333, 0.5, 0.4861], ["C", 0.5, 0.8333, 0.4861], ["C", 0.5, 0.3333, 0.4861], ["C", 0.6667, 0.6667, 0.4861], ["C", 0.8333, 0.0, 0.4861], ["C", 0.6667, 0.1667, 0.4861], ["C", 0.8333, 0.5, 0.4861], ["C", 0.0, 0.8333, 0.4861], ["C", 0.0, 0.3333, 0.4861], ["Si", 0.1667, 0.6667, 0.4439], ["Si", 0.3333, 0.0, 0.4439], ["Si", 0.1667, 0.1667, 0.4439], ["Si", 0.3333, 0.5, 0.4439], ["Si", 0.5, 0.8333, 0.4439], ["Si", 0.5, 0.3333, 0.4439], ["Si", 0.6667, 0.6667, 0.4439], ["Si", 0.8333, 0.0, 0.4439], ["Si", 0.6667, 0.1667, 0.4439], ["Si", 0.8333, 0.5, 0.4439], ["Si", 0.0, 0.8333, 0.4439], ["Si", 0.0, 0.3333, 0.4439], ["C", 1.0, 0.5, 0.43], ["C", 0.1667, 0.8333, 0.43], ["C", 0.0, 0.0, 0.43], ["C", 0.1667, 0.3333, 0.43], ["C", 0.3333, 0.6667, 0.43], ["C", 0.3333, 0.1667, 0.43], ["C", 0.5, 0.5, 0.43], ["C", 0.6667, 0.8333, 0.43], ["C", 0.5, 1.0, 0.43], ["C", 0.6667, 0.3333, 0.43], ["C", 0.8333, 0.6667, 0.43], ["C", 0.8333, 0.1667, 0.43], ["Si", 1.0, 0.5, 0.3876], ["Si", 0.1667, 0.8333, 0.3876], ["Si", 0.0, 0.0, 0.3876], ["Si", 0.1667, 0.3333, 0.3876], ["Si", 0.3333, 0.6667, 0.3876], ["Si", 0.3333, 0.1667, 0.3876], ["Si", 0.5, 0.5, 0.3876], ["Si", 0.6667, 0.8333, 0.3876], ["Si", 0.5, 1.0, 0.3876], ["Si", 0.6667, 0.3333, 0.3876], ["Si", 0.8333, 0.6667, 0.3876], ["Si", 0.8333, 0.1667, 0.3876], ["C", 0.1667, 0.6667, 0.3735], ["C", 0.3333, 0.0, 0.3735], ["C", 0.1667, 0.1667, 0.3735], ["C", 0.3333, 0.5, 0.3735], ["C", 0.5, 0.8333, 0.3735], ["C", 0.5, 0.3333, 0.3735], ["C", 0.6667, 0.6667, 0.3735], ["C", 0.8333, 0.0, 0.3735], ["C", 0.6667, 0.1667, 0.3735], ["C", 0.8333, 0.5, 0.3735], ["C", 0.0, 0.8333, 0.3735], ["C", 0.0, 0.3333, 0.3735], ["H", 0.1667, 0.6667, 0.3496], ["H", 0.3333, 0.0, 0.3496], ["H", 0.1667, 0.1667, 0.3496], ["H", 0.3333, 0.5, 0.3496], ["H", 0.5, 0.8333, 0.3496], ["H", 0.5, 0.3333, 0.3496], ["H", 0.6667, 0.6667, 0.3496], ["H", 0.8333, 0.0, 0.3496], ["H", 0.6667, 0.1667, 0.3496], ["H", 0.8333, 0.5, 0.3496], ["H", 0.0, 0.8333, 0.3496], ["H", 0.0, 0.3333, 0.3496], ["Si", 0.0017, 0.4977, 0.9983], ["Si", 0.1617, 0.828, 1.0], ["Si", 0.997, 0.9931, 0.9997], ["Si", 0.1654, 0.3346, 0.0018], ["Si", 0.336, 0.6686, 0.0014], ["Si", 0.3288, 0.1651, 0.9984], ["Si", 0.4934, 0.4917, 0.0015], ["Si", 0.6625, 0.8289, 0.9992], ["Si", 0.4998, 0.9973, 0.0], ["Si", 0.6627, 0.3272, 0.0006], ["Si", 0.8315, 0.663, 0.0003], ["Si", 0.8305, 0.1646, 0.0006], ["C", 0.1664, 0.6651, 0.0138], ["C", 0.3305, 0.998, 0.0121], ["C", 0.1634, 0.1638, 0.0134], ["C", 0.3317, 0.4998, 0.0151], ["C", 0.5013, 0.8337, 0.0149], ["C", 0.4961, 0.327, 0.0143], ["C", 0.6636, 0.6624, 0.0135], ["C", 0.8314, 0.9963, 0.0131], ["C", 0.6646, 0.1633, 0.0148], ["C", 0.8322, 0.4965, 0.0129], ["C", 0.9974, 0.8292, 0.0145], ["C", 0.9976, 0.331, 0.0141], ["Si", 0.1664, 0.6663, 0.0561], ["Si", 0.3329, 0.9999, 0.0556], ["Si", 0.166, 0.1659, 0.0561], ["Si", 0.333, 0.5003, 0.0568], ["Si", 0.5008, 0.8338, 0.0566], ["Si", 0.499, 0.3315, 0.0564], ["Si", 0.6662, 0.6661, 0.0561], ["Si", 0.8328, 0.9991, 0.0559], ["Si", 0.6662, 0.1659, 0.0566], ["Si", 0.8333, 0.4993, 0.0558], ["Si", 0.9994, 0.8325, 0.0564], ["Si", 0.9994, 0.3331, 0.0563], ["C", 0.1667, 0.5, 0.0703], ["C", 0.3333, 0.8333, 0.0703], ["C", 0.1667, 1.0, 0.0703], ["C", 0.3333, 0.3333, 0.0703], ["C", 0.5, 0.6667, 0.0703], ["C", 0.5, 0.1667, 0.0703], ["C", 0.6667, 0.5, 0.0703], ["C", 0.8333, 0.8333, 0.0703], ["C", 0.6667, 1.0, 0.0703], ["C", 0.8333, 0.3333, 0.0703], ["C", 0.0, 0.6667, 0.0703], ["C", 0.0, 0.1667, 0.0703], ["Si", 0.1667, 0.5, 0.1126], ["Si", 0.3333, 0.8333, 0.1126], ["Si", 0.1667, 1.0, 0.1126], ["Si", 0.3333, 0.3333, 0.1126], ["Si", 0.5, 0.6667, 0.1126], ["Si", 0.5, 0.1667, 0.1126], ["Si", 0.6667, 0.5, 0.1126], ["Si", 0.8333, 0.8333, 0.1126], ["Si", 0.6667, 1.0, 0.1126], ["Si", 0.8333, 0.3333, 0.1126], ["Si", 0.0, 0.6667, 0.1126], ["Si", 0.0, 0.1667, 0.1126], ["C", 0.1667, 0.6667, 0.1267], ["C", 0.3333, 0.0, 0.1267], ["C", 0.1667, 0.1667, 0.1267], ["C", 0.3333, 0.5, 0.1267], ["C", 0.5, 0.8333, 0.1267], ["C", 0.5, 0.3333, 0.1267], ["C", 0.6667, 0.6667, 0.1267], ["C", 0.8333, 0.0, 0.1267], ["C", 0.6667, 0.1667, 0.1267], ["C", 0.8333, 0.5, 0.1267], ["C", 0.0, 0.8333, 0.1267], ["C", 0.0, 0.3333, 0.1267], ["Si", 0.1667, 0.6667, 0.1689], ["Si", 0.3333, 0.0, 0.1689], ["Si", 0.1667, 0.1667, 0.1689], ["Si", 0.3333, 0.5, 0.1689], ["Si", 0.5, 0.8333, 0.1689], ["Si", 0.5, 0.3333, 0.1689], ["Si", 0.6667, 0.6667, 0.1689], ["Si", 0.8333, 0.0, 0.1689], ["Si", 0.6667, 0.1667, 0.1689], ["Si", 0.8333, 0.5, 0.1689], ["Si", 0.0, 0.8333, 0.1689], ["Si", 0.0, 0.3333, 0.1689], ["C", 1.0, 0.5, 0.1829], ["C", 0.1667, 0.8333, 0.1829], ["C", 0.0, 0.0, 0.1829], ["C", 0.1667, 0.3333, 0.1829], ["C", 0.3333, 0.6667, 0.1829], ["C", 0.3333, 0.1667, 0.1829], ["C", 0.5, 0.5, 0.1829], ["C", 0.6667, 0.8333, 0.1829], ["C", 0.5, 1.0, 0.1829], ["C", 0.6667, 0.3333, 0.1829], ["C", 0.8333, 0.6667, 0.1829], ["C", 0.8333, 0.1667, 0.1829], ["Si", 1.0, 0.5, 0.2252], ["Si", 0.1667, 0.8333, 0.2252], ["Si", 0.0, 0.0, 0.2252], ["Si", 0.1667, 0.3333, 0.2252], ["Si", 0.3333, 0.6667, 0.2252], ["Si", 0.3333, 0.1667, 0.2252], ["Si", 0.5, 0.5, 0.2252], ["Si", 0.6667, 0.8333, 0.2252], ["Si", 0.5, 1.0, 0.2252], ["Si", 0.6667, 0.3333, 0.2252], ["Si", 0.8333, 0.6667, 0.2252], ["Si", 0.8333, 0.1667, 0.2252], ["C", 0.1667, 0.6667, 0.2393], ["C", 0.3333, 0.0, 0.2393], ["C", 0.1667, 0.1667, 0.2393], ["C", 0.3333, 0.5, 0.2393], ["C", 0.5, 0.8333, 0.2393], ["C", 0.5, 0.3333, 0.2393], ["C", 0.6667, 0.6667, 0.2393], ["C", 0.8333, 0.0, 0.2393], ["C", 0.6667, 0.1667, 0.2393], ["C", 0.8333, 0.5, 0.2393], ["C", 0.0, 0.8333, 0.2393], ["C", 0.0, 0.3333, 0.2393], ["H", 0.1667, 0.6667, 0.2633], ["H", 0.3333, 0.0, 0.2633], ["H", 0.1667, 0.1667, 0.2633], ["H", 0.3333, 0.5, 0.2633], ["H", 0.5, 0.8333, 0.2633], ["H", 0.5, 0.3333, 0.2633], ["H", 0.6667, 0.6667, 0.2633], ["H", 0.8333, 0.0, 0.2633], ["H", 0.6667, 0.1667, 0.2633], ["H", 0.8333, 0.5, 0.2633], ["H", 0.0, 0.8333, 0.2633], ["H", 0.0, 0.3333, 0.2633], ["O", 0.3203, 0.2137, 0.8903], ["O", 0.9033, 0.7499, 0.7045], ["Lu", 0.761, 0.4021, 0.8783], ["Ta", 0.21, 0.7807, 0.7494], ["O", 0.3822, 0.4567, 0.7828], ["Ta", 0.7146, 0.7725, 0.874], ["O", 0.4785, 0.4726, 0.9655], ["O", 0.901, 0.8659, 0.8557], ["O", 0.3154, 0.1695, 0.8114], ["O", 0.6628, 0.6625, 0.8387], ["O", 0.4686, 0.8287, 0.7416], ["Ta", 0.8375, 0.8401, 0.6738], ["O", 0.6522, 0.7331, 0.7544], ["O", 0.8132, 0.1677, 0.6492], ["O", 0.5612, 0.7307, 0.9062], ["O", 0.6577, 0.0039, 0.9188], ["O", 0.509, 0.0246, 0.6478], ["O", 0.0729, 0.2907, 0.7206], ["O", 0.7, 0.842, 0.6472], ["Ta", 0.4542, 0.3999, 0.8737], ["O", 0.8946, 0.9961, 0.7019], ["O", 0.5411, 0.1956, 0.9048], ["O", 0.3599, 0.6876, 0.9653], ["O", 0.1055, 0.3591, 0.8161], ["O", 0.8206, 0.16, 0.9638], ["Lu", 0.9077, 0.5565, 0.6821], ["O", 0.9996, 0.5064, 0.6485], ["Ta", 0.8744, 0.723, 0.8249], ["Ta", 0.3357, 0.0358, 0.8918], ["Ta", 0.652, 0.0151, 0.8293], ["O", 0.9963, 0.9901, 0.6488], ["O", 0.312, 0.1726, 0.9609], ["O", 0.3464, 0.6885, 0.6504], ["Lu", 0.0601, 0.4961, 0.9179], ["O", 0.1381, 0.8173, 0.9632], ["O", 0.7223, 0.2082, 0.851], ["O", 0.3873, 0.448, 0.912], ["Ta", 0.3731, 0.1373, 0.7287], ["Ta", 0.25, 0.3109, 0.8056], ["O", 0.6498, 0.546, 0.8913], ["O", 0.6309, 0.9998, 0.6956], ["O", 0.1656, 0.3352, 0.6509], ["Ta", 0.0013, 0.7975, 0.9334], ["O", 0.4929, 0.2476, 0.7591], ["Lu", 0.4452, 0.6853, 0.7782], ["Lu", 0.6336, 0.6215, 0.9373], ["O", 0.5632, 0.344, 0.8493], ["O", 0.6759, 0.3343, 0.6498], ["Ta", 0.6544, 0.8957, 0.7256], ["O", 0.1698, 0.8343, 0.6494], ["Ta", 0.1795, 0.4926, 0.7181], ["O", 0.0785, 0.8522, 0.8145], ["O", 0.8328, 0.67, 0.9628], ["O", 0.5106, 0.154, 0.7012], ["Ta", 0.6849, 0.1919, 0.6763], ["Ta", 0.9993, 0.0898, 0.7423], ["Ta", 0.2574, 0.2837, 0.935], ["O", 0.148, 0.9481, 0.9089], ["Ta", 0.5179, 0.5107, 0.6944], ["O", 0.6457, 0.7411, 0.6978], ["Lu", 0.8652, 0.029, 0.9334], ["O", 0.6569, 0.8197, 0.9619], ["O", 0.3918, 0.3154, 0.7046], ["O", 0.5687, 0.8451, 0.8081], ["O", 0.9761, 0.4211, 0.8658], ["O", 0.789, 0.623, 0.7868], ["O", 0.6728, 0.9194, 0.8634], ["O", 0.2843, 0.9142, 0.7165], ["O", 0.9342, 0.8964, 0.7562], ["O", 0.3184, 0.1599, 0.6497], ["O", 0.1669, 0.0942, 0.7216], ["Lu", 0.1678, 0.174, 0.6753], ["O", 0.9903, 0.974, 0.9629], ["O", 0.2654, 0.9845, 0.7653], ["O", 0.1095, 0.183, 0.7762], ["O", 0.8381, 0.6786, 0.6495], ["O", 0.8244, 0.3159, 0.9161], ["O", 0.0776, 0.1985, 0.9167], ["O", 0.3434, 0.4152, 0.8443], ["O", 0.1786, 0.3462, 0.9649], ["O", 0.8403, 0.8214, 0.9133], ["O", 0.5097, 0.9971, 0.9632], ["O", 0.7992, 0.0482, 0.7493], ["O", 0.015, 0.6978, 0.7519], ["Ta", 0.2823, 0.9638, 0.8087], ["Ta", 0.6574, 0.1707, 0.9352], ["O", 0.285, 0.6519, 0.9115], ["O", 0.3699, 0.5524, 0.7083], ["O", 0.3177, 0.9704, 0.8531], ["O", 0.2161, 0.5817, 0.7553], ["Ta", 0.45, 0.7964, 0.93], ["Lu", 0.5944, 0.2947, 0.8026], ["Lu", 0.3428, 0.8555, 0.6738], ["O", 0.3841, 0.9163, 0.9115], ["O", 0.6505, 0.3039, 0.9643], ["O", 0.5178, 0.5059, 0.6526], ["O", 0.5112, 0.0679, 0.8097], ["Ta", 0.8133, 0.6982, 0.7467], ["O", 0.8186, 0.339, 0.7], ["O", 0.8738, 0.5857, 0.8468], ["O", 0.6735, 0.5275, 0.7185], ["Ta", 0.9175, 0.3188, 0.8293], ["O", 0.8273, 0.3772, 0.8023], ["O", 0.1306, 0.628, 0.704], ["O", 0.2859, 0.7944, 0.7914], ["O", 0.8401, 0.1132, 0.8151], ["O", 0.016, 0.4983, 0.9627], ["O", 0.9694, 0.6373, 0.9117]]}, "definitions": "The barrier for holes is the channel's valence edge less the insulator's, and that for electrons is the insulator's conduction edge less the channel's. By our own rule, the glass's valence edge passes over one filled level for every 20 anions, which in oxides usually puts it 0.2 to 0.7 eV under the highest, and with nitrogen can put it further. Its conduction edge passes over up to as many empty levels that are spread over fewer than ten atoms.", "run_times": ["r²SCAN and HSE06 on the channel's crystal (8 atoms): 8 s on 16 vCPUs (Intel Xeon).", "melt, quench and vibrations of the glass with PET-MAD, 6 runs (96 atoms): 981 to 3,598 s each on 4 vCPUs (AMD EPYC, Intel Xeon).", "r²SCAN relaxation of the glass in the DFT code, 6 runs (96 atoms): 207 to 634 s each on 16 vCPUs (AMD EPYC, Intel Xeon).", "levels of the glass in the DFT code, once with HSE06 and twice with dielectric-dependent PBE0, 6 runs (96 atoms): 291 to 834 s each on 16 vCPUs (AMD EPYC, Intel Xeon).", "melt and quench of the insulator on the channel with PET-MAD, 10 runs (276 atoms): 590 to 1,591 s each on 16 vCPUs (AMD EPYC, Intel Xeon).", "r²SCAN relaxation of the stack in the DFT code, 10 runs (372 atoms): 273 to 892 s each on 16 vCPUs (Intel Xeon)."]}